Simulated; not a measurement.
{"formula": "K6RuF12", "space_group": "R-3", "property": "relaxed structure and formation energy", "method": {"name": "r²SCAN", "program": "dft", "known_error": "On oxides and halides in our tests, it missed measured formation enthalpies by 0.07 eV per atom and volumes by 1% on average. Its competing phases and elements may have used any of our builds. Put on one zero, their energies agreed within 0.13 meV per atom in nine of ten, but about one magnetic run in fifty ended in another state."}, "notes": ["A learned potential took the relaxation's first steps, and DFT finished it. No distortion of lower symmetry was looked for, except any that an order of spins or orbitals brings, so the crystal may be unstable against one.", "The hull is built from a list of measured and predicted phases of these elements, in the same method. Most of those were relaxed by a learned potential and then loosely by DFT, which in a few left the potential's cell as it was.", "In our tests the cohesive energies of 22 transition metals missed by 0.4 eV per atom on average, and a compound carries its elements' errors in proportion.", "The states at the Fermi level are averaged over about 0.1 eV.", "A label such as F1 counts that element's sites, in the structure's order.", "The formation energy is relative to bcc K, hcp Ru and F₂ molecules.", "Our list of phases has no other structure of this formula, so none was compared.", "Without a U, r²SCAN can turn an insulating oxide or halide with moments into a metal.", "The calculation leaves out spin–orbit coupling, which is strong on Ru, and can change or remove the moments, and with them the order and any gap.", "r²SCAN can give a metal moments that are too large, or that the real one lacks, and can choose the wrong order."], "caution": "Some of these results are doubtful; see the notes after them.", "values": {"formation_energy_eV_per_atom": -2.491, "energy_above_hull_meV_per_atom": 68, "cohesive_energy_eV_per_atom": 3.65, "band_gap_eV": 0.0, "states_at_fermi_level_per_eV_per_atom": 0.65, "unenhanced_sommerfeld_coefficient_mJ_per_K2_per_mol_of_atoms": 1.52, "density_g_per_cm3": 2.39, "volume_Å3_per_atom": 20.65, "magnetic_order": "ferromagnetic", "kind_of_order_is_decided_in_this_method": true, "net_moment_μB_per_formula_unit": 4.0, "dimensions_of_bonding": 3, "is_polar": false, "nearest_neighbours_Å": {"Ru–F": 1.87, "K–F": 2.51}, "neighbours": {"K": "7 F (4 at 2.51 to 2.58 and 3 at 2.93 to 3.38 Å)", "Ru": "6 F at 1.87 Å [RuF₆ octahedron]", "F1": "4 K (2 at 2.51, 1 at 2.57 and 1 at 2.58 Å)", "F2": "1 Ru at 1.87 Å and 3 K (1 at 2.93, 1 at 3.12 and 1 at 3.38 Å)"}, "shortest_distances_of_other_pairs_Å": {"K–K": 3.9}, "lowest_mixture_of_other_formulas": [{"formula": "KF", "space_group": "Fm-3m", "share_of_atoms": 0.421, "formation_energy_eV_per_atom": -2.929, "structure_is_from": "the Materials Project"}, {"formula": "KRuF6", "space_group": "R-3m", "share_of_atoms": 0.421, "formation_energy_eV_per_atom": -2.381, "structure_is_from": "the Materials Project"}, {"formula": "KF2", "space_group": "I4/mmm", "share_of_atoms": 0.158, "formation_energy_eV_per_atom": -2.048, "structure_is_from": "our own calculations"}], "energy_above_that_mixture_meV_per_atom": 68}, "structure": {"cell": {"a": 11.34, "c": 10.571}, "sites": [["K", "18f", 0.0344, 0.2407, 0.6393], ["Ru", "3a", 0, 0, 0], ["F", "18f", 0.0297, 0.2311, 0.3953], ["F", "18f", 0.0304, 0.1483, 0.8993]], "relaxed_in": "r²SCAN", "before_relaxation": {"source": "a calculated one from the Alexandria database", "space_group": "R-3", "cell": {"a": 11.512, "c": 10.83}, "sites": [["K", "18f", 0.0319, 0.2382, 0.6394], ["Ru", "3a", 0, 0, 0], ["F", "18f", 0.0279, 0.2311, 0.3979], ["F", "18f", 0.032, 0.1489, 0.8996]]}}, "notes_on_the_results": {"notes": ["The Ru ions lie on a symmetry axis and, by a rough count from the net moment, may have their d level partly filled. Uniform strains that split it led to no clearly lower state, but no run started from a Jahn–Teller distortion that alternates from ion to ion. So r²SCAN could have missed a gap that needs such a distortion, or an order of the orbitals or charges.", "Any gap is under 0.05 eV. Its Fermi level lies less than 0.1 eV below a gap of about 1.0 eV, with 1 hole between them for every 19 atoms."]}, "run_times": {"relaxation_and_ground_state": ["The learned potential PET-MAD, first guess at the structure, which DFT may not use (19 atoms): 10 s on 4 vCPUs (AMD EPYC).", "r²SCAN single point, 2 runs (19 atoms): 17 s (54 k-points, light settings) and 26 s (3×3×3 k-mesh, spin-polarised) on 4 vCPUs (Intel Xeon).", "r²SCAN single point, 10 runs (spin-polarised): from 8 s (19 atoms, 54 k-points, light settings) to 86 s (76 atoms, 16 k-points, light settings) on 16 vCPUs (Intel Xeon), summing to 5.0 min.", "r²SCAN relaxation, 3 runs (19 atoms, spin-polarised): from 32 s (5×5×5 k-mesh, 7 steps) to 3.1 min (120 k-points, 15 steps) on 16 vCPUs (Intel Xeon), summing to 6.5 min.", "r²SCAN single point with band energies, 2 runs (19 atoms, 250 k-points, spin-polarised): 38 s (bands at 108 k-points) and 51 s (bands at 65 k-points) on 16 vCPUs (Intel Xeon).", "Together these used 3.5 vCPU-hours."]}}